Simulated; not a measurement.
{"formula": "La3Ni2Ge7", "space_group": "Cmmm", "property": "relaxed structure and formation energy", "method": {"name": "r²SCAN", "program": "dft", "known_error": "On alloys and other crystals with few anions or none in our tests, it missed measured formation enthalpies by 0.05 eV per atom and volumes by 1.5% on average. Its competing phases and elements may have used any of our builds. Put on one zero, their energies agreed within 0.13 meV per atom in nine of ten, but about one magnetic run in fifty ended in another state."}, "notes": ["A learned potential took the relaxation's first steps, and DFT finished it. No distortion of lower symmetry was looked for, except any that an order of spins or orbitals brings, so the crystal may be unstable against one.", "The hull is built from a list of measured and predicted phases of these elements, in the same method. Most of those were relaxed by a learned potential and then loosely by DFT, which in a few left the potential's cell as it was.", "In our tests the cohesive energies of 22 transition metals missed by 0.4 eV per atom on average, and a compound carries its elements' errors in proportion.", "The states at the Fermi level are averaged over about 0.1 eV.", "A label such as La1 counts that element's sites, in the structure's order.", "The formation energy is relative to double hcp La, ferromagnetic fcc Ni and diamond Ge.", "Our list of phases has no other structure of this formula, so none was compared."], "values": {"formation_energy_eV_per_atom": -0.681, "energy_above_hull_meV_per_atom": 49, "cohesive_energy_eV_per_atom": 4.7, "band_gap_eV": 0.0, "states_at_fermi_level_per_eV_per_atom": 0.34, "unenhanced_sommerfeld_coefficient_mJ_per_K2_per_mol_of_atoms": 0.8, "density_g_per_cm3": 7.17, "volume_Å3_per_atom": 20.11, "magnetic_order": "none", "dimensions_of_bonding": 3, "is_polar": false, "nearest_neighbours_Å": {"Ni–Ge": 2.37, "La–Ge": 3.05}, "neighbours": {"La1": "12 Ge (4 at 3.05, 4 at 3.15 and 4 at 3.17 Å) and 2 Ni at 3.32 Å", "La2": "10 Ge at 3.20 to 3.29 Å and 4 Ni at 3.37 Å", "Ni": "5 Ge (2 at 2.37, 1 at 2.40 and 2 at 2.41 Å) and 5 La (1 at 3.32 and 4 at 3.37 Å)", "Ge1": "4 La at 3.05 Å and 8 Ge (4 at 3.14 and 4 at 3.17 Å) [cuboctahedron]", "Ge2": "1 Ni at 2.40 Å, 2 Ge at 2.62 Å and 6 La (4 at 3.20 and 2 at 3.29 Å)", "Ge3 and Ge4": "2 Ni at 2.37 to 2.41 Å (129 to 130° apart), 6 Ge at 3.05 to 3.17 Å and 4 La at 3.15 to 3.27 Å"}, "lowest_mixture_of_other_formulas": [{"formula": "LaNiGe2", "space_group": "Cmcm", "share_of_atoms": 0.667, "formation_energy_eV_per_atom": -0.809, "structure_is_from": "the Materials Project"}, {"formula": "La6Ge11", "space_group": "P2_1/c", "share_of_atoms": 0.236, "formation_energy_eV_per_atom": -0.808, "structure_is_from": "the Materials Project"}, {"formula": "Ge", "share_of_atoms": 0.097}], "energy_above_that_mixture_meV_per_atom": 49}, "structure": {"cell": {"a": 4.282, "b": 25.874, "c": 4.357}, "sites": [["La", "2a", 0, 0, 0], ["La", "4j", 0, 0.3164, 0.5], ["Ni", "4i", 0, 0.1284, 0], ["Ge", "2c", 0.5, 0, 0.5], ["Ge", "4i", 0, 0.221, 0], ["Ge", "4i", 0, 0.4109, 0], ["Ge", "4j", 0, 0.0889, 0.5]], "relaxed_in": "r²SCAN", "before_relaxation": {"source": "a calculated one from the Alexandria database", "space_group": "Cmmm", "cell": {"a": 4.31, "b": 26.016, "c": 4.358}, "sites": [["La", "2a", 0, 0, 0], ["La", "4j", 0, 0.3162, 0.5], ["Ni", "4i", 0, 0.1285, 0], ["Ge", "2c", 0.5, 0, 0.5], ["Ge", "4i", 0, 0.221, 0], ["Ge", "4i", 0, 0.4113, 0], ["Ge", "4j", 0, 0.0886, 0.5]]}}, "notes_on_the_results": {"notes": ["The relaxed crystal is itself among the listed phases, one built by analogy with a form of Ce₃Ni₂Ge₇.", "No lower state came from starting with parallel or opposed spins."]}, "run_times": {"relaxation_and_ground_state": ["The learned potential PET-OMat, first guess at the structure, which DFT may not use (12 atoms): 10 s on 4 vCPUs (AMD EPYC).", "r²SCAN single point, 7 runs (12 atoms): from 14 s (160 k-points, light settings) to 39 s (160 k-points, spin-polarised, light settings) on 4 vCPUs (AMD EPYC), summing to 3.0 min.", "r²SCAN single point, 6 runs: from 12 s (12 atoms, 480 k-points) to 32 s (24 atoms, 144 k-points, spin-polarised, light settings) on 16 vCPUs (AMD EPYC), summing to 2.0 min.", "r²SCAN relaxation, 2 runs (12 atoms): 14 s (243 k-points, 5 steps) and 22 s (480 k-points, 4 steps) on 16 vCPUs (AMD EPYC).", "r²SCAN single point with band energies (12 atoms, 243 k-points, bands at 177 k-points): 13 s on 16 vCPUs (AMD EPYC).", "Together these used 59 vCPU-minutes."]}}